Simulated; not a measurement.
{"formula": "Ba6Cu3N5", "space_group": "P4_2mc", "property": "relaxed structure and formation energy", "method": {"name": "r²SCAN", "program": "dft", "known_error": "On compounds other than oxides and halides in our tests, it missed measured formation enthalpies by 0.06 eV per atom and volumes by 1.6% on average. Its competing phases and elements may have used one too. Put on one zero, their energies agreed within 0.13 meV per atom in nine of ten, but about one magnetic run in fifty ended in another state."}, "notes": ["A learned potential took the relaxation's first steps, and DFT finished it. No distortion of lower symmetry was looked for, except any that an order of spins or orbitals brings, so the crystal may be unstable against one.", "The hull is built from a list of measured and predicted phases of these elements, in the same method. Most of those were relaxed by a learned potential and then loosely by DFT, which in a few left the potential's cell as it was.", "In our tests the cohesive energies of 22 transition metals missed by 0.4 eV per atom on average, and a compound carries its elements' errors in proportion.", "A label such as Ba1 counts that element's sites, in the structure's order.", "The formation energy is relative to bcc Ba, fcc Cu and N₂ molecules.", "Our list of phases has no other structure of this formula, so none was compared."], "caution": "Some of these results are doubtful; see the notes after them.", "structure": {"cell": {"a": 9.062, "c": 7.675}, "sites": [["Ba", "2a", 0, 0, -0.011], ["Ba", "2c", 0, 0.5, 0], ["Ba", "8f", 0.2647, 0.3054, 0.6828], ["Cu", "2b", 0.5, 0.5, 0.4449], ["Cu", "4d", 0.3637, 0, 0.903], ["N", "2c", 0, 0.5, 0.5876], ["N", "4d", 0.2255, 0, 0.7235], ["N", "4e", 0.2966, 0.5, 0.9562]], "relaxed_in": "r²SCAN", "before_relaxation": {"source": "a guess, made by putting other elements into another crystal's structure, and relaxing or resizing it with learned potentials", "space_group": "P4_2mc", "cell": {"a": 9.02, "c": 7.669}, "sites": [["Ba", "2a", 0, 0, 0], ["Ba", "2c", 0, 0.5, 0.0042], ["Ba", "8f", 0.2646, 0.3059, 0.683], ["Cu", "2b", 0.5, 0.5, 0.447], ["Cu", "4d", 0.3646, 0, 0.909], ["N", "2c", 0, 0.5, 0.598], ["N", "4d", 0.2265, 0, 0.7283], ["N", "4e", 0.2956, 0.5, 0.9585]]}}, "values": {"formation_energy_eV_per_atom": -0.532, "energy_above_hull_meV_per_atom": 7, "cohesive_energy_eV_per_atom": 3.95, "band_gap_eV": 0.62, "gap_is_direct": false, "least_direct_gap_eV": 0.83, "density_g_per_cm3": 5.71, "volume_Å3_per_atom": 22.51, "magnetic_order": "none", "dimensions_of_bonding": 3, "is_polar": true, "nearest_neighbours_Å": {"Cu–N": 1.85, "Ba–N": 2.71}, "neighbours": {"Ba1": "4 N (2 at 2.72 and 2 at 2.89 Å) [BaN₄ tetrahedron, angles 90 to 118°]", "Ba2": "5 N (2 at 2.71, 2 at 3.02 and 1 at 3.16 Å) [distorted BaN₅ trigonal bipyramid]", "Ba3": "4 N at 2.75 to 3.07 Å [BaN₄, with angles of 84 to 124°]", "Cu1": "2 N at 1.85 Å (175° apart)", "Cu2": "2 N at 1.86 and 1.88 Å (179° apart) and 1 Cu at 2.47 Å", "N1": "2 Cu at 1.88 Å (82° apart) and 5 Ba (4 at 3.07 and 1 at 3.16 Å)", "N2 and N3": "1 Cu at 1.85 to 1.86 Å and 5 Ba at 2.71 to 3.02 Å"}, "shortest_distances_of_other_pairs_Å": {"Ba–Cu": 3.26, "Ba–Ba": 3.53}, "lowest_mixture_of_other_formulas": [{"formula": "BaCuN", "space_group": "C2/c", "share_of_atoms": 0.643, "formation_energy_eV_per_atom": -0.489, "structure_is_from": "the Materials Project"}, {"formula": "Ba12N7", "space_group": "P2/m", "share_of_atoms": 0.319, "formation_energy_eV_per_atom": -0.624, "structure_is_from": "our own calculations"}, {"formula": "BaN2", "space_group": "C2/c", "share_of_atoms": 0.038, "formation_energy_eV_per_atom": -0.68, "structure_is_from": "the Materials Project"}], "energy_above_that_mixture_meV_per_atom": 7}, "notes_on_the_results": {"notes": ["With a gap as narrow as this crystal's, r²SCAN can put the wrong valley lowest, as it does in Ge.", "Through its 4 N, Ba1 shares edges with 2 Ba, and corners with 12 Ba (Ba–N–Ba 91 to 170°). Through its 5 N, Ba2 shares edges with 8 Ba, and corners with 4 Ba (Ba–N–Ba 104 to 170°). Through its 4 N, Ba3 shares edges with 3 Ba, and corners with 10 Ba (Ba–N–Ba 89 to 168°). That count leaves out Cu.", "The relaxed crystal is itself among the listed phases, one built by analogy with a form of Sr₆Cu₃N₅.", "No moments survive from a start with parallel spins.", "The band gap is indirect, from M to Γ. The least direct gap lies at Γ.", "At its size, the gap in r²SCAN is typically 20 to 40% too narrow, by our tests, and can be under half the real one."]}, "run_times": {"relaxation_and_ground_state": ["The learned potential PET-MAD, first guess at the structure, which DFT may not use (28 atoms): 16 s on 4 vCPUs (AMD EPYC).", "r²SCAN single point, 3 runs (28 atoms): from 51 s (64 k-points) to 66 s (72 k-points) on 4 vCPUs (AMD EPYC), summing to 3.0 min.", "r²SCAN relaxation (28 atoms, 36 k-points, 5 steps): 29 s on 16 vCPUs (AMD EPYC).", "r²SCAN single point with band energies (28 atoms, 36 k-points, bands at 44 k-points): 48 s on 16 vCPUs (AMD EPYC).", "r²SCAN single point with band energies (28 atoms, 36 k-points, bands at 6 k-points): 54 s on 4 vCPUs (AMD EPYC).", "Together these used 37 vCPU-minutes."]}}